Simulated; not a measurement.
{"formula": "Sc4RhZn3", "space_group": "P4/mmm", "property": "orbital make-up of the electronic states", "method": {"name": "r²SCAN, with Löwdin's projections of the states", "program": "our DFT code", "known_error": "In our tests on 61 crystals, our DFT code and VASP agreed within 0.05 eV on a centre and 1 point on a share nine times in ten, but another choice of orbitals often changes a share by 10 to 60% of itself, and typically moves a centre by 0.1 eV, or by 0.3 for an early metal's d and 0.7 for a metal's p."}, "notes": ["Our DFT code projects the states on free atoms' orbitals, made orthogonal by Löwdin's method, and our own script averages over energy, so counts and shares are approximate.", "A shell's centre is the mean energy of the middle 80% of its filled states, over all its element's atoms, and its marks are the means around their 10% and 90% points. Its count includes its share of the bonds, so a formally empty shell has one too.", "In our tests against measurement (in arXiv:1505.05245 and arXiv:2007.11150), r²SCAN put the d states of Zn and Cd 1.6 to 3.2 eV too high.", "Energies are from the Fermi level, and states are counted down to −12 eV, or −17 for Sc 3d and Zn 3d. A shell may have gaps between its marks, so its centre is a mean and needn't be a level. Weight in a distant band can pull a mark far out, and the centre too.", "Densities of states are of both spins, and are converged to about 5%, except beside narrow peaks and in dips. Those at the Fermi level are averaged over about 0.1 eV, so beside a steep edge they take in its tail.", "The rest of the states lies in shells that aren't named, such as most elements' outer s, or in no orbital, as between the atoms. Most metals' empty p shells aren't projected on, so their neighbours' counts and shares take in part of that weight.", "The d shell of Sc is wide enough to take in part of the neighbours' states, so its weight in the filled states and at the Fermi level can be too high."], "structure": {"cell": {"a": 3.288, "c": 13.296}, "sites": [["Sc", "2g", 0, 0, 0.1178], ["Sc", "2g", 0, 0, 0.3723], ["Rh", "1c", 0.5, 0.5, 0], ["Zn", "1d", 0.5, 0.5, 0.5], ["Zn", "2h", 0.5, 0.5, 0.2464]], "relaxed_in": "r²SCAN", "starting_structure": "a guess, made by putting other elements into a known structure and scaling its cell"}, "values": {"filled_shells": {"Sc 3d": {"electrons_per_atom": 2.0, "centre_eV": -1.83, "lower_mark_eV": -4.5, "upper_mark_eV": -0.3}, "Rh 4d": {"electrons_per_atom": 8.5, "centre_eV": -2.9, "lower_mark_eV": -3.9, "upper_mark_eV": -1.8}, "Zn 3d": {"electrons_per_atom": 9.9, "centre_eV": -7.25, "lower_mark_eV": -7.4, "upper_mark_eV": -7.1}}, "states_at_the_fermi_level_per_eV_per_atom": 0.68, "mean_states_per_eV_per_atom_in_ranges_from_the_fermi_level": {"−1.5 to 0 eV": 0.6, "−0.3 to 0 eV": 0.59, "0 to 0.3 eV": 0.79, "0 to 1.5 eV": 0.8}, "shares_at_the_fermi_level_percent": {"Sc 3d": 67, "Rh 4d": 9, "Zn 3d": 1, "the rest": 23}, "states_at_the_fermi_level_per_eV_per_atom_of_its_element": {"Sc 3d": 0.92, "Rh 4d": 0.49, "Zn 3d": 0.019}}, "ground_state": {"method": "r²SCAN", "program": "our DFT code", "energy_above_hull_meV_per_atom": 8, "magnetic_order": "none"}, "notes_on_the_results": {"notes": ["Within 1.5 eV of the Fermi level the density of states, per eV and atom and averaged over about 0.1 eV, is highest (1.34) at the upper end of that range. Within 1.5 eV of the Fermi level it is lowest (0.46) at +0.80 eV."]}, "run_times": {"this_property": ["Our DFT code, r²SCAN single point with density of states (8 atoms, 363 k-points, 2,000-point k-mesh for the density of states): 7 s on 16 vCPUs (AMD EPYC)."]}}